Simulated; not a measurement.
{"material": "amorphous Si₀.₆Hf₀.₄O₂ on monolayer WS₂", "family": "amorphous insulators on monolayer channels", "design": {"channel": "WS2", "host": "Si", "guest": "Hf", "share": 0.4, "nitrogen": 0}, "what": "one periodic stack of amorphous Si₀.₆Hf₀.₄O₂ and monolayer WS₂, with two interfaces", "formula": "Hf16W12H8O84S24Si24", "method": "A stack is periodic, with one perfect trigonal prismatic sheet of 12 formula units between the two faces of a film of the insulator. The film was melted and quenched alone by the learned potential PET-MAD, with every mass set to 25 u, and four hydrogens on each face, which extra anions balance (two H₂O in an oxide). Restraints kept it within 21 Å, the anions apart, and each hydrogen on an anion near its face. That potential, with D3's dispersion, laid the sheet on the film and set the stack's height. Then r²SCAN+rVV10 relaxed its atoms for up to about eight steps at Γ, and r²SCAN at one other k-point lined up the sheet and the film's middle by the potentials at their atoms. The insulator's edges are medians over 6 cells of the glass alone, which PET-MAD quenched and r²SCAN relaxed. They are from PBE0 with 1/ε∞ of exact exchange, in one snapshot of PET-MAD's zero-point and 300 K vibrations. The sheet is cut from the 2H crystal, as r²SCAN+rVV10 relaxes that. Its edges are the free sheet's in HSE06, each moved as spin–orbit coupling moves r²SCAN's. The code is our DFT code, but for the crystal, the spin–orbit shifts and the glass's ε∞, which are VASP's.", "check_against_measurements": {"summary": "This method failed its check, against 20 barriers for holes by photoemission on MoS₂ and WS₂ of one or more layers. A change of insulator was 1.31 eV off (root mean square), where 0.5 was allowed and predicting no change gives 1.28. The values were 1.0 eV off, and the worst, one each of TiO₂ and ZnO, 2.5 eV. Three changes of channel on silica were 0.95 eV off, against 0.57. Six conduction edges by internal photoemission were from 0.4 eV too low to 1.4 eV too high. These figures are from before hydrogen was tethered to the anions in the melt. The channel's gap, which the barrier for electrons subtracts, is unchecked, as are the density, the permittivity and the bonds.", "properties": {}}, "caveats": ["The barriers rest on the dipoles of the film's faces, which the potential and the assumed amount of hydrogen set, and the standard errors leave that out. The potential feels no long-range field, and nothing keeps a film unpolarised. So a stack's barriers are for the film's middle, between faces whose own can differ by 2 eV. An insulator that is grown on a sheet may meet it quite differently, and its screening of the sheet's gap isn't included.", "A stack has a gap if r²SCAN gives it over 0.3 eV at its one k-point. The others are averaged in, and the mean is unsound if they are the majority.", "By our own rule, a cell is partly crystallised if its cations' strongest Bragg peak is over half a perfect crystal's. Glassy ones have 0.15 to 0.4 of it, and some lie between.", "The hybrid's gaps of these glasses can miss those of real films by about 2 eV either way. Silica's is 9.9 eV against a measured 8.9 (Afanas'ev and Stesmans, 2000).", "The quick quench leaves defects in some films, such as molecules of water, or silicon with under four anions."], "against_photoemission": "This very pair wasn't compared. In the check's SiO₂ on monolayer WS₂, the barrier for holes is 0.97 eV above one group's measured value. In the check's SiO₂ on multilayer WS₂, the insulator's conduction edge over the channel's valence edge is 0.59 eV above one group's measured value, and the barrier for holes is 0.85 eV above one group's measured value. This design may miss by another amount.", "this_stack": {"electron_barrier_ev": 2.533, "hole_barrier_ev": 3.357, "r2scan_gap_at_one_k_point_ev": 2.459}, "mean_of_all_stacks": {"electron_barrier_ev": 1.982, "hole_barrier_ev": 3.908, "percent_with_a_gap": 100.0}, "partly_crystallised": false, "strongest_bragg_peak_of_the_cations": 0.212, "closest_pair_across_without_hydrogen": {"atoms": "S–O", "angstrom": 2.95}, "hydrogens_on_no_anion": 0, "oxygens_with_two_or_more_hydrogens": 1, "silicons_with_under_four_anions": 0, "quench_ps": 13.8, "structure_from_learned_potential": {"lattice_angstrom": [[10.97, 0.0, 0.0], [-5.485, 9.5, 0.0], [0.0, 0.0, 26.289]], "sites_fractional": [["W", 0.1712, 0.6694, 0.0594], ["S", 0.8384, 0.3365, 0.0002], ["S", 0.8385, 0.3368, 0.1191], ["W", 0.3381, 0.0031, 0.0595], ["S", 0.0047, 0.6697, 0.0003], ["S", 0.0049, 0.6701, 0.1187], ["W", 0.1725, 0.1697, 0.0596], ["S", 0.8378, 0.8373, 0.0005], ["S", 0.8376, 0.8358, 0.1188], ["W", 0.3387, 0.5037, 0.059], ["S", 0.0052, 0.169, 0.0011], ["S", 0.0056, 0.1706, 0.1191], ["W", 0.5053, 0.837, 0.0591], ["S", 0.1714, 0.5031, 0.9999], ["S", 0.172, 0.5036, 0.1185], ["W", 0.5052, 0.3364, 0.0592], ["S", 0.1711, 0.0027, 1.0], ["S", 0.1713, 0.0028, 0.1189], ["W", 0.6714, 0.67, 0.0588], ["S", 0.3386, 0.3368, 0.9998], ["S", 0.3391, 0.3374, 0.1183], ["W", 0.8374, 0.003, 0.0599], ["S", 0.5047, 0.6703, 0.9995], ["S", 0.5065, 0.6714, 0.1177], ["W", 0.6714, 0.1692, 0.0597], ["S", 0.3377, 0.8361, 1.0], ["S", 0.3382, 0.8358, 0.1187], ["W", 0.8383, 0.503, 0.0595], ["S", 0.505, 0.1693, 0.0001], ["S", 0.5046, 0.1698, 0.1189], ["W", 0.0049, 0.8368, 0.0594], ["S", 0.673, 0.5034, 0.9999], ["S", 0.6715, 0.5042, 0.1185], ["W", 0.0051, 0.3367, 0.0597], ["S", 0.6719, 0.0032, 0.9999], ["S", 0.6707, 0.0026, 0.1191], ["O", 0.2517, 0.4666, 0.7635], ["O", 0.7474, 0.3265, 0.8004], ["O", 0.4542, 0.4348, 0.6667], ["O", 0.2669, 0.6331, 0.2803], ["O", 0.9348, 0.9668, 0.2891], ["O", 0.9915, 0.2887, 0.4829], ["O", 0.173, 0.3751, 0.6172], ["Hf", 0.6605, 0.8637, 0.7909], ["Hf", 0.154, 0.3807, 0.8265], ["O", 0.6737, 0.6018, 0.7241], ["O", 0.3803, 0.3537, 0.554], ["O", 0.5982, 0.8533, 0.3112], ["O", 0.4027, 0.9002, 0.6695], ["O", 0.3804, 0.416, 0.4538], ["Si", 0.0421, 0.7529, 0.466], ["O", 0.331, 0.9741, 0.7519], ["Hf", 0.7888, 0.6521, 0.8665], ["Hf", 0.8881, 0.7718, 0.7439], ["O", 0.875, 0.7021, 0.4793], ["O", 0.3304, 0.4545, 0.866], ["O", 0.9042, 0.3627, 0.3948], ["Si", 0.8819, 0.4652, 0.8248], ["O", 0.4476, 0.6537, 0.4974], ["O", 0.8323, 0.0796, 0.351], ["Si", 0.0998, 0.7134, 0.5765], ["O", 0.6825, 0.1477, 0.6489], ["O", 0.926, 0.0883, 0.5448], ["O", 0.0069, 0.2931, 0.8957], ["O", 0.9299, 0.6454, 0.5876], ["Hf", 0.9498, 0.2186, 0.4113], ["Si", 0.315, 0.6041, 0.7288], ["Si", 0.3525, 0.9789, 0.6291], ["O", 0.8749, 0.1786, 0.731], ["Si", 0.8601, 0.1658, 0.5136], ["Hf", 0.3, 0.3464, 0.3694], ["Hf", 0.5763, 0.8973, 0.4765], ["O", 0.7798, 0.41, 0.7066], ["O", 0.5011, 0.391, 0.3676], ["O", 0.5484, 0.0586, 0.2463], ["Si", 0.6436, 0.1801, 0.5936], ["O", 0.6088, 0.6144, 0.8986], ["Si", 0.9658, 0.032, 0.5943], ["Hf", 0.5689, 0.7118, 0.5641], ["O", 0.3939, 0.6209, 0.6036], ["O", 0.8979, 0.8666, 0.5844], ["O", 0.4722, 0.0693, 0.5873], ["Si", 0.8294, 0.7168, 0.6132], ["Si", 0.9057, 0.0692, 0.7016], ["O", 0.0601, 0.936, 0.7721], ["O", 0.8106, 0.9139, 0.7297], ["O", 0.8828, 0.0544, 0.6415], ["O", 0.782, 0.7735, 0.8094], ["O", 0.3539, 0.8482, 0.3593], ["O", 0.842, 0.1878, 0.2645], ["O", 0.2189, 0.5763, 0.6795], ["O", 0.628, 0.6076, 0.4309], ["Si", 0.221, 0.0742, 0.4353], ["Si", 0.7746, 0.7565, 0.4544], ["O", 0.0863, 0.1794, 0.8122], ["O", 0.669, 0.3376, 0.5913], ["O", 0.0345, 0.6451, 0.4222], ["O", 0.736, 0.0005, 0.8442], ["O", 0.321, 0.0651, 0.3908], ["O", 0.5354, 0.7668, 0.4131], ["O", 0.5688, 0.1036, 0.3612], ["Si", 0.4236, 0.9961, 0.3912], ["O", 0.8494, 0.8611, 0.4077], ["Hf", 0.0205, 0.1796, 0.2944], ["O", 0.4804, 0.6648, 0.713], ["Si", 0.4146, 0.3266, 0.4966], ["O", 0.5766, 0.9747, 0.7487], ["Hf", 0.2927, 0.2917, 0.6196], ["O", 0.8588, 0.4503, 0.4826], ["Hf", 0.6537, 0.06, 0.3045], ["O", 0.7704, 0.0727, 0.4624], ["O", 0.3342, 0.0999, 0.6644], ["O", 0.6951, 0.6506, 0.3341], ["O", 0.3178, 0.1609, 0.4835], ["Hf", 0.7478, 0.4744, 0.5364], ["O", 0.2039, 0.8612, 0.6055], ["O", 0.9032, 0.7473, 0.6702], ["Si", 0.6493, 0.5281, 0.376], ["O", 0.4558, 0.9684, 0.4488], ["O", 0.1507, 0.1631, 0.413], ["O", 0.948, 0.8088, 0.9], ["Si", 0.1226, 0.1034, 0.767], ["O", 0.1385, 0.5929, 0.5886], ["Si", 0.4954, 0.5564, 0.8515], ["O", 0.7743, 0.5015, 0.3912], ["Si", 0.8926, 0.4857, 0.4231], ["O", 0.7474, 0.1841, 0.5479], ["O", 0.5739, 0.8885, 0.5518], ["O", 0.5796, 0.3817, 0.4937], ["O", 0.8447, 0.5037, 0.8799], ["Hf", 0.7199, 0.2145, 0.7186], ["Hf", 0.3983, 0.7027, 0.3398], ["Hf", 0.6581, 0.4301, 0.7591], ["O", 0.0924, 0.3083, 0.3545], ["O", 0.2185, 0.1921, 0.309], ["O", 0.7136, 0.8111, 0.4974], ["Si", 0.4566, 0.5974, 0.4412], ["O", 0.7024, 0.6155, 0.5682], ["O", 0.6637, 0.7114, 0.6392], ["O", 0.1199, 0.7436, 0.5161], ["O", 0.5327, 0.2269, 0.7344], ["Si", 0.2722, 0.4949, 0.2601], ["O", 0.0713, 0.1252, 0.7112], ["O", 0.5073, 0.6933, 0.8221], ["O", 0.3333, 0.5466, 0.396], ["O", 0.2923, 0.1893, 0.7581], ["Si", 0.2309, 0.5424, 0.6204], ["Si", 0.3675, 0.1212, 0.7265], ["Hf", 0.7838, 0.8611, 0.3371], ["O", 0.3711, 0.5439, 0.2093], ["O", 0.5655, 0.4777, 0.8182], ["O", 0.1319, 0.1052, 0.6031], ["O", 0.1106, 0.9143, 0.4499], ["Si", 0.5611, 0.597, 0.6819], ["O", 0.1294, 0.3468, 0.2486], ["O", 0.3621, 0.4844, 0.3081], ["O", 0.0261, 0.4632, 0.8221], ["Si", 0.4116, 0.8944, 0.7314], ["O", 0.3249, 0.7406, 0.7565], ["O", 0.8662, 0.594, 0.791], ["H", 0.3778, 0.4691, 0.1929], ["H", 0.4975, 0.0508, 0.2158], ["H", 0.2241, 0.1082, 0.3143], ["H", 0.8466, 0.2348, 0.2331], ["H", 0.8188, 0.091, 0.848], ["H", 0.0138, 0.2418, 0.925], ["H", 0.9784, 0.9052, 0.8923], ["H", 0.9652, 0.3471, 0.9083]]}, "structure_after_r2scan": {"lattice_angstrom": [[10.97, 0.0, 0.0], [-5.485, 9.5, 0.0], [0.0, 0.0, 26.289]], "sites_fractional": [["W", 0.2214, 0.7185, 0.0604], ["S", 0.8885, 0.3852, 0.001], ["S", 0.8887, 0.3855, 0.1203], ["W", 0.3887, 0.0521, 0.0603], ["S", 0.0555, 0.7192, 0.0007], ["S", 0.0553, 0.7186, 0.1203], ["W", 0.2228, 0.218, 0.0605], ["S", 0.8885, 0.8873, 0.0016], ["S", 0.8879, 0.8843, 0.1208], ["W", 0.3886, 0.5525, 0.0601], ["S", 0.0547, 0.2169, 0.0022], ["S", 0.0565, 0.2193, 0.1205], ["W", 0.5554, 0.8853, 0.0608], ["S", 0.2214, 0.552, 0.0004], ["S", 0.2216, 0.5524, 0.1197], ["W", 0.5563, 0.3855, 0.0596], ["S", 0.2215, 0.0511, 0.0007], ["S", 0.2223, 0.0517, 0.1203], ["W", 0.7217, 0.7191, 0.0603], ["S", 0.3887, 0.3853, 0.0003], ["S", 0.3902, 0.3851, 0.119], ["W", 0.8876, 0.0515, 0.0616], ["S", 0.5552, 0.7198, 0.0007], ["S", 0.5552, 0.7183, 0.1201], ["W", 0.7217, 0.2184, 0.0606], ["S", 0.3889, 0.8852, 0.0009], ["S", 0.3883, 0.8854, 0.1202], ["W", 0.8893, 0.5526, 0.0604], ["S", 0.5558, 0.2181, 0.0003], ["S", 0.5552, 0.2192, 0.1199], ["W", 0.055, 0.8852, 0.0607], ["S", 0.7238, 0.5535, 0.0005], ["S", 0.7218, 0.552, 0.1197], ["W", 0.0555, 0.3858, 0.0607], ["S", 0.7223, 0.0517, 0.0012], ["S", 0.7211, 0.0522, 0.121], ["O", 0.2329, 0.4482, 0.7603], ["O", 0.73, 0.3094, 0.7972], ["O", 0.4423, 0.4182, 0.6668], ["O", 0.2576, 0.6268, 0.2808], ["O", 0.9237, 0.9604, 0.2878], ["O", 0.9784, 0.2749, 0.483], ["O", 0.1582, 0.359, 0.6179], ["Hf", 0.6493, 0.8511, 0.7917], ["Hf", 0.1344, 0.3641, 0.8236], ["O", 0.6574, 0.5906, 0.7239], ["O", 0.3662, 0.3424, 0.5538], ["O", 0.5891, 0.8435, 0.313], ["O", 0.3894, 0.8854, 0.6698], ["O", 0.3671, 0.4037, 0.4531], ["Si", 0.0281, 0.7401, 0.4651], ["O", 0.3185, 0.9593, 0.7525], ["Hf", 0.767, 0.6299, 0.866], ["Hf", 0.8728, 0.7559, 0.7439], ["O", 0.8611, 0.6892, 0.4786], ["O", 0.3103, 0.4387, 0.8629], ["O", 0.8945, 0.3494, 0.3948], ["Si", 0.8638, 0.4486, 0.822], ["O", 0.4341, 0.6395, 0.4976], ["O", 0.8225, 0.0685, 0.3515], ["Si", 0.0859, 0.6975, 0.5753], ["O", 0.6678, 0.1318, 0.6487], ["O", 0.9125, 0.0737, 0.5442], ["O", 0.994, 0.2878, 0.8948], ["O", 0.9165, 0.63, 0.5869], ["Hf", 0.942, 0.2055, 0.4113], ["Si", 0.2957, 0.5879, 0.7268], ["Si", 0.3376, 0.962, 0.6292], ["O", 0.8611, 0.1649, 0.7301], ["Si", 0.8466, 0.1515, 0.5133], ["Hf", 0.2899, 0.3367, 0.3686], ["Hf", 0.5626, 0.8853, 0.477], ["O", 0.7624, 0.3964, 0.7042], ["O", 0.4905, 0.3813, 0.3667], ["O", 0.5272, 0.0313, 0.2497], ["Si", 0.6285, 0.1637, 0.5934], ["O", 0.5869, 0.5939, 0.8972], ["Si", 0.9523, 0.0173, 0.5938], ["Hf", 0.5549, 0.6983, 0.5642], ["O", 0.3778, 0.6036, 0.6028], ["O", 0.8847, 0.8516, 0.5836], ["O", 0.4567, 0.0531, 0.5871], ["Si", 0.8162, 0.7019, 0.6125], ["Si", 0.891, 0.0543, 0.701], ["O", 0.0462, 0.9201, 0.7709], ["O", 0.7966, 0.9, 0.7299], ["O", 0.8684, 0.0385, 0.6409], ["O", 0.7671, 0.7573, 0.8094], ["O", 0.3444, 0.8416, 0.3603], ["O", 0.8301, 0.1832, 0.2658], ["O", 0.1995, 0.5641, 0.6775], ["O", 0.6159, 0.5963, 0.4302], ["Si", 0.2063, 0.0627, 0.4349], ["Si", 0.7613, 0.7452, 0.4541], ["O", 0.0705, 0.1635, 0.8107], ["O", 0.6535, 0.3214, 0.5906], ["O", 0.0212, 0.6311, 0.422], ["O", 0.7194, 0.9841, 0.8457], ["O", 0.3108, 0.0588, 0.3911], ["O", 0.5219, 0.7552, 0.4138], ["O", 0.56, 0.0972, 0.3623], ["Si", 0.414, 0.9901, 0.3918], ["O", 0.8364, 0.852, 0.4079], ["Hf", 0.0106, 0.174, 0.2932], ["O", 0.4599, 0.6478, 0.7103], ["Si", 0.3999, 0.3142, 0.4964], ["O", 0.5623, 0.9577, 0.749], ["Hf", 0.2788, 0.2772, 0.6193], ["O", 0.845, 0.4353, 0.4825], ["Hf", 0.6448, 0.0509, 0.3064], ["O", 0.7571, 0.0579, 0.4623], ["O", 0.3169, 0.0814, 0.6641], ["O", 0.6897, 0.6415, 0.3342], ["O", 0.3011, 0.1484, 0.4837], ["Hf", 0.7332, 0.4589, 0.536], ["O", 0.1893, 0.8428, 0.6057], ["O", 0.8866, 0.7303, 0.6698], ["Si", 0.6393, 0.5174, 0.3758], ["O", 0.4456, 0.9612, 0.4494], ["O", 0.1347, 0.151, 0.413], ["O", 0.9237, 0.7835, 0.901], ["Si", 0.1079, 0.0873, 0.766], ["O", 0.1235, 0.5752, 0.5853], ["Si", 0.4761, 0.5395, 0.8494], ["O", 0.761, 0.486, 0.3913], ["Si", 0.8802, 0.471, 0.4229], ["O", 0.7325, 0.1679, 0.5475], ["O", 0.5594, 0.8749, 0.5523], ["O", 0.565, 0.3692, 0.4934], ["O", 0.8253, 0.4823, 0.8776], ["Hf", 0.7066, 0.2024, 0.7182], ["Hf", 0.3875, 0.6956, 0.3406], ["Hf", 0.6383, 0.4146, 0.7562], ["O", 0.0825, 0.2993, 0.3538], ["O", 0.2077, 0.1842, 0.3083], ["O", 0.6988, 0.7966, 0.4977], ["Si", 0.443, 0.5855, 0.4411], ["O", 0.6887, 0.6001, 0.5682], ["O", 0.6479, 0.6976, 0.6386], ["O", 0.1068, 0.7331, 0.5153], ["O", 0.5172, 0.2105, 0.7327], ["Si", 0.2652, 0.4902, 0.2602], ["O", 0.0568, 0.1095, 0.7102], ["O", 0.4921, 0.6779, 0.8197], ["O", 0.3202, 0.5359, 0.3959], ["O", 0.2777, 0.1737, 0.7573], ["Si", 0.2145, 0.5265, 0.6191], ["Si", 0.352, 0.1041, 0.7261], ["Hf", 0.7753, 0.8518, 0.3363], ["O", 0.3727, 0.546, 0.2117], ["O", 0.5472, 0.461, 0.8164], ["O", 0.1188, 0.0908, 0.6025], ["O", 0.0973, 0.9012, 0.4482], ["Si", 0.5452, 0.583, 0.681], ["O", 0.1226, 0.3427, 0.2482], ["O", 0.3523, 0.4764, 0.3086], ["O", 0.0093, 0.4494, 0.8181], ["Si", 0.3976, 0.8783, 0.7317], ["O", 0.3063, 0.7233, 0.7557], ["O", 0.847, 0.5766, 0.7894], ["H", 0.3998, 0.4804, 0.1993], ["H", 0.477, 0.9963, 0.2184], ["H", 0.2152, 0.1006, 0.3113], ["H", 0.8356, 0.2359, 0.2357], ["H", 0.7868, 0.0779, 0.8558], ["H", 0.0137, 0.2475, 0.9248], ["H", 0.9583, 0.8824, 0.8967], ["H", 0.96, 0.3485, 0.9077]]}, "definitions": "The barrier for holes is the channel's valence edge less the insulator's, and that for electrons is the insulator's conduction edge less the channel's. By our own rule, the glass's valence edge passes over one filled level for every 20 anions, which in oxides usually puts it 0.2 to 0.7 eV under the highest, and with nitrogen can put it further. Its conduction edge passes over up to as many empty levels that are spread over fewer than ten atoms.", "run_times": ["r²SCAN and HSE06 on the channel in our DFT code, 2 runs (3 to 12 atoms): 22 to 28 s each on 16 vCPUs (AMD EPYC, Intel Xeon).", "melt, quench and vibrations of the glass with PET-MAD, 6 runs (105 atoms): 2,410 to 2,754 s each on 4 vCPUs (AMD EPYC).", "r²SCAN relaxation of the glass in our DFT code, 6 runs (105 atoms): 123 to 707 s each on 16 vCPUs (AMD EPYC, Intel Xeon).", "levels of the glass in our DFT code, once with HSE06 and twice with dielectric-dependent PBE0, 6 runs (105 atoms): 325 to 522 s each on 16 vCPUs (AMD EPYC).", "melt and quench of the film with PET-MAD, 16 runs (132 atoms): 745 to 2,670 s each on 4 vCPUs (AMD EPYC, Intel Xeon).", "relaxation of the sheet on the film with PET-MAD and D3, 16 runs (168 atoms): 366 to 956 s each on 4 vCPUs (AMD EPYC, Intel Xeon).", "r²SCAN+rVV10 relaxation of the stack in our DFT code, 16 runs (168 atoms): 78 to 329 s each on 16 vCPUs (AMD EPYC, Intel Xeon)."]}